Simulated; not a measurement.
{"formula": "In3AlAs4", "space_group": "P-43m", "property": "a dopant's or impurity's charge states, levels and formation energy", "of": {"defect": "Sb on Al's site"}, "series": ["Guests on Al's site in In3AlAs4 (P-43m)", "Sb on Al's site in different crystals"], "results": {"r²SCAN+rVV10": {"method": {"name": "r²SCAN+rVV10 supercell at one k-point, searched from several starting structures in PBEsol, corrected for its size, and set against HSE06's band edges, with the energies of the states that are stable or nearly so from a larger supercell of 96 atoms at four k-points", "program": "VASP 6.6.1 for the supercells and the alignment of the band edges, and our DFT code for the host's permittivities, gap in HSE06 and competing phases, with our own scripts for the search, the relaxations and the size correction", "known_error": "As it's run here, against 16 measured levels of s and p elements on a site (12 in Si or Ge), this method was 0.09 eV off on average, or 7% of the gap (34% at worst), where guessing mid-gap is 31% off. That passed our mark. It gave no value for 2 more. The tests of the method as it's run here weren't blind: the calculation, and our rules for which values count, were refined after results on those cases had been seen, though nothing was fitted to them. Formation energies were checked only for 8 interstitial 3d metals in Si, and were 0.43 eV (16%) from measured ones on average, and mostly too low.", "formation_energies": "They are VASP's, all lowered by 0.02 eV, which is our DFT code's difference from it on single points at a charge of +2, each with its own elements. That is because VASP's PAW files here are lighter."}, "values": {"host_band_gap_in_HSE06_eV": 1.04, "stable_charges": [2, 1, 0], "transition_levels": [{"charges": "+2/+1", "above_valence_band_eV": 0.58, "below_conduction_band_eV": 0.45}, {"charges": "+1/0", "above_valence_band_eV": 0.98, "below_conduction_band_eV": 0.06}], "formation_energy_with_fermi_level_at_valence_band_top_eV": {"+2": -0.06, "+1": 0.52, "0": 1.5, "-1": 3.23}, "formation_energy_with_fermi_level_in_mid_gap_eV": 0.97, "growth_for_these_energies": {"favours_the_defect": "most", "chemical_potentials_from_elements_at_0_K_eV": {"Sb": -0.02, "Al": -1.22}, "in_equilibrium_with": ["the phases into which the crystal would decompose, in its place", "solid SbAs from the Materials Project", "solid AlAs from the Materials Project"]}, "unpaired_electrons": {"+2": 0, "+1": 1, "0": 0}, "capture_of_a_carrier": {"check_of_the_relaxation_energy": {"method": "r²SCAN+rVV10 in VASP, on its own structures, corrected for each cell's size", "in_the_first_supercell_at_one_k_point_eV": 0.17, "in_96_atoms_with_four_k_points_eV": 0.18}, "charge_before": 1, "captures": "hole", "zero_phonon_line_eV": 0.59, "relaxation_energy_eV": 0.17, "mean_phonon_energy_meV": 22, "huang_rhys_factor": 7.9, "classical_barrier_to_nonradiative_capture_eV": 0.25, "emission_peak_if_radiative_eV": 0.41, "emission_width_at_300_K_eV": 0.23}}, "bader_charges": {"method": "Bader's partition of r²SCAN+rVV10's density in our DFT code, on VASP's structures and spins, in units of e. They are usually much smaller than formal charges.", "by_the_cell's_charge": {"+2": {"guest": 0.62, "atom_that_it_replaces": 2.08, "nearest_neighbours": [{"element": "As", "count": 4, "mean_charge": -0.64, "in_the_perfect_crystal": -1.15}]}, "+1": {"guest": 0.62, "atom_that_it_replaces": 2.08, "nearest_neighbours": [{"element": "As", "count": 4, "mean_charge": -0.72, "in_the_perfect_crystal": -1.15}]}, "0": {"guest": 0.63, "atom_that_it_replaces": 2.08, "nearest_neighbours": [{"element": "As", "count": 4, "mean_charge": -0.8, "in_the_perfect_crystal": -1.15}]}}}, "second_code": {"method": "Our DFT code repeated the stable states in r²SCAN+rVV10 as single points on VASP's structures and spins, with its own PAW files and its own energies of the elements. It then searched each for a lower electronic state, with the spin free and the atoms held. The structures, the band edges, any change in a larger supercell and any hydrogen-like estimate are taken from the first calculation, so those aren't checked.", "levels_above_valence_band": {"(+2/+1)": {"VASP_eV": 0.58, "dft_eV": 0.6, "difference_as_percent_of_the_gap": 1.5}, "(+1/0)": {"VASP_eV": 0.98, "dft_eV": 0.99, "difference_as_percent_of_the_gap": 1.3}}, "formation_energy_from_the_elements_in_mid_gap": {"VASP_eV": 2.19, "dft_eV": 2.17, "difference_as_percent": -0.7}, "search_by_charge": {"+2": "It found no state more than 0.05 eV lower.", "+1": "It found no state more than 0.05 eV lower.", "0": "It found no state more than 0.05 eV lower."}}, "g0w0": {"method": "Our DFT code ran G₀W₀ from r²SCAN, without spin–orbit coupling, on the host's own cell, with a k-mesh of 3×3×3, and on the defect's closed shells, with the supercell's 48 sites and one k-point. A closed shell's quasiparticle gives the level with the atoms held, and our own code corrects that for the cell's size, taking its charge as a point. VASP's energy of the relaxation that follows is added where an electron leaves, and subtracted where one arrives. A level that takes several electrons at once is the mean of its steps. These levels weren't converged in the cell's size or checked against measurements, and a d or f level can depend strongly on the functional from which G₀W₀ starts.", "host's_gap_eV": 1.07, "levels": {"(+2/+1)": {"r²SCAN+rVV10's_level_as_percent_of_HSE06's_gap": 56, "G₀W₀'s_level_above_its_valence_band_eV": 0.72, "as_percent_of_its_gap": 68, "steps": [{"from_charge": 2, "to_charge": 1, "G₀W₀'s_level_with_the_atoms_held_eV": 0.96, "r²SCAN+rVV10's_relaxation_energy_eV": 0.19, "change_in_a_larger_supercell_eV": -0.04}]}, "(+1/0)": {"r²SCAN+rVV10's_level_as_percent_of_HSE06's_gap": 95, "G₀W₀'s_level_above_its_valence_band_eV": 1.02, "as_percent_of_its_gap": 95, "steps": [{"from_charge": 0, "to_charge": 1, "G₀W₀'s_level_with_the_atoms_held_eV": 0.93, "r²SCAN+rVV10's_relaxation_energy_eV": 0.12, "change_in_a_larger_supercell_eV": -0.03}]}}}}, "HSE06": {"method": {"name": "HSE06 supercell at one k-point, with the atoms relaxed from where r²SCAN+rVV10 left them after a search in PBEsol, and corrected for its size, with r²SCAN+rVV10's changes of energy in a larger supercell of 96 atoms at four k-points", "program": "Our DFT code, after the semilocal runs in VASP 6.6.1, with our own scripts for the search, the relaxations and the size correction", "known_error": "As it's run here, against 18 measured levels of s and p elements on a site (13 in Si or Ge), this method was 0.08 eV off on average, or 9% of the gap (36% at worst), and mostly too high, where guessing mid-gap is 32% off. That passed our mark. The tests of the method as it's run here weren't blind: the calculation, and our rules for which values count, were refined after results on those cases had been seen, though nothing was fitted to them."}, "values": {"host_band_gap_eV": 1.04, "stable_charges": [2, 1, 0], "further_charges_may_be_stable": true, "transition_levels": [{"charges": "+2/+1", "above_valence_band_eV": 0.71, "below_conduction_band_eV": 0.33}, {"charges": "+1/0", "above_valence_band_eV": null, "below_conduction_band_eV": null}], "capture_of_a_carrier": {"check_of_the_relaxation_energy": {"method": "r²SCAN+rVV10 in VASP, on its own structures, corrected for each cell's size", "in_the_first_supercell_at_one_k_point_eV": 0.17, "in_96_atoms_with_four_k_points_eV": 0.18}, "charge_before": 1, "captures": "hole", "zero_phonon_line_eV": 0.71, "relaxation_energy_eV": 0.22, "mean_phonon_energy_meV": 22, "huang_rhys_factor": 10.0, "classical_barrier_to_nonradiative_capture_eV": 0.28, "emission_peak_if_radiative_eV": 0.49, "emission_width_at_300_K_eV": 0.26}}}, "DD-RSH-CAM": {"method": {"name": "DD-RSH-CAM supercell at one k-point, with the atoms relaxed from where r²SCAN+rVV10 left them after a search in PBEsol, and corrected for its size, with r²SCAN+rVV10's changes of energy in a larger supercell of 96 atoms at four k-points", "program": "Our DFT code, after the semilocal runs in VASP 6.6.1, with our own scripts for the search, the relaxations and the size correction", "known_error": "As it's run here, against 16 measured levels of s and p elements on a site (13 in Si or Ge), this method was 0.10 eV off on average, or 10% of the gap (42% at worst), and mostly too high, where guessing mid-gap is 31% off. That passed our mark. It gave no value for 2 more. The tests of the method as it's run here weren't blind: the calculation, and our rules for which values count, were refined after results on those cases had been seen, though nothing was fitted to them."}, "values": {"host_band_gap_eV": 1.15, "stable_charges": [2, 1, 0], "transition_levels": [{"charges": "+2/+1", "above_valence_band_eV": 0.75, "below_conduction_band_eV": 0.41}, {"charges": "+1/0", "above_valence_band_eV": 1.08, "below_conduction_band_eV": 0.07}], "capture_of_a_carrier": {"check_of_the_relaxation_energy": {"method": "r²SCAN+rVV10 in VASP, on its own structures, corrected for each cell's size", "in_the_first_supercell_at_one_k_point_eV": 0.17, "in_96_atoms_with_four_k_points_eV": 0.18}, "charge_before": 1, "captures": "hole", "zero_phonon_line_eV": 0.75, "relaxation_energy_eV": 0.22, "mean_phonon_energy_meV": 22, "huang_rhys_factor": 9.9, "classical_barrier_to_nonradiative_capture_eV": 0.32, "emission_peak_if_radiative_eV": 0.53, "emission_width_at_300_K_eV": 0.26}}}}, "agreement": "The functionals r²SCAN+rVV10, HSE06 and DD-RSH-CAM agree that this defect can turn positive (a donor level), and that it is stable at a charge of +2, +1 and 0. A level counts here however deep it is, and needn't dope the crystal. Further charges may be stable in HSE06. Of the levels that can be compared, (+2/+1) differs most: r²SCAN+rVV10, HSE06 and DD-RSH-CAM put it 56%, 68% and 65% of the way up their gaps, and differ by 12% of the gap. Levels that aren't settled in HSE06 are left out of this comparison, and may differ more. These results aren't independent: the hybrids start from r²SCAN+rVV10's structures and spins, or from each other's, and try no other charge, and r²SCAN+rVV10 takes HSE06's band edges.", "formation_energy_from_the_elements_in_mid_gap": {"about": "The guest comes from its element at 0 K, and any atom that it replaces returns to its own, so no compound limits their chemical potentials. The Fermi level is in the middle of HSE06's gap, and each method has its own lowest charge there. The elements have r²SCAN's structures and magnetic orders in each method, but for weak moments and moves worth under 0.05 eV, and any change that r²SCAN found in a larger supercell is added in each. Unless it's noted otherwise, the r²SCAN and rev-vdW-DF2 values are VASP's, shifted by our DFT code's difference from it on single points in r²SCAN. The HSE06 value comes from the same code and supercells as its levels, with no dispersion forces. The rev-vdW-DF2 value comes from single points in VASP on r²SCAN's structures and spins, at each charge within 0.5 eV of the lowest in r²SCAN. HSE06's and rev-vdW-DF2's formation energies haven't been checked against measurements.", "r²SCAN+rVV10": {"program": "VASP, shifted towards our DFT code", "charge": 2, "energy_eV": 2.17}, "HSE06": {"program": "our DFT code", "charge": 2, "energy_eV": 2.14, "by_charge_with_fermi_level_at_valence_band_top_eV": {"+2": 1.1, "+1": 1.81}}, "rev-vdW-DF2": {"program": "VASP, shifted towards our DFT code", "charge": 2, "energy_eV": 2.11}, "agreement": {"on_the_sign": "they agree", "spread_eV": 0.06, "spread_as_percent_of_the_mean_size": 3}}, "explaining_quantities": {"about": "These are for the first supercell, and the charges that came out stable, except those whose energy is only an estimate. Each functional relaxes from the last one's structure, and stops once it's predicted to gain under 8 meV more (16 in r²SCAN, after its first step), so distances may be a few hundredths of an Å off its own minimum, or still the last one's. One k-point can split bonds that should be equal, by as much as 6% for a soft centre in a narrow gap, and so a splitting of that size doesn't show a real distortion. A guest's move off its site may be false too. Orbitals are Kohn–Sham ones at the supercell's one k-point, which misses the band edges, and count from that functional's own valence-band top with no correction for the cell's charge, so they aren't transition levels. The nearest atoms needn't all be bonded.", "host_band_edges_on_r²SCAN+rVV10's_structure_with_the_mean_potentials_aligned": {"r²SCAN+rVV10": {"valence_band_top_eV": 0.0, "conduction_band_bottom_eV": 0.74}, "HSE06": {"valence_band_top_eV": -0.17, "conduction_band_bottom_eV": 0.87}}, "host_static_permittivity_in_r²SCAN_principal_values": [13.6, 13.6, 13.6], "r²SCAN+rVV10": {"moments_and_shares": "within VASP's atomic spheres", "nearest_atoms_of_the_replaced_atom_Å": {"As": [2.48, 2.48, 2.48, 2.48]}, "by_charge": {"+2": {"no_atom_moved_in_this_functional": true, "nearest_atoms_Å": {"As": [2.63, 2.63, 2.63, 2.63]}, "guest_off_its_site_Å": 0.01, "largest_move_of_a_host_atom_Å": 0.16, "the_cell's_moment_μB": 0, "highest_filled_orbital": {"eV": -0.59, "percent_on_the_guest": 0}, "lowest_empty_orbital": {"eV": 0.88, "percent_on_the_guest": 21}}, "+1": {"no_atom_moved_in_this_functional": true, "nearest_atoms_Å": {"As": [2.7, 2.7, 2.71, 2.71]}, "guest_off_its_site_Å": 0.01, "largest_move_of_a_host_atom_Å": 0.25, "the_cell's_moment_μB": 1, "moment_on_the_guest_μB": 0.08, "highest_filled_orbital": {"eV": 0.66, "percent_on_the_guest": 20}, "lowest_empty_orbital": {"eV": 1.05, "percent_on_the_guest": 20}}, "0": {"no_atom_moved_in_this_functional": true, "nearest_atoms_Å": {"As": [2.74, 2.77, 2.78, 2.78]}, "guest_off_its_site_Å": 0.05, "largest_move_of_a_host_atom_Å": 0.32, "the_cell's_moment_μB": 0, "highest_filled_orbital": {"eV": 0.88, "percent_on_the_guest": 19}, "lowest_empty_orbital": {"eV": 1.85, "percent_on_the_guest": 20}}}}, "HSE06": {"moments_and_shares": "Hirshfeld's and Voronoi's, in our DFT code", "nearest_atoms_of_the_replaced_atom_Å": {"As": [2.48, 2.48, 2.48, 2.48]}, "by_charge": {"+2": {"nearest_atoms_Å": {"As": [2.62, 2.62, 2.62, 2.62]}, "guest_off_its_site_Å": 0.0, "largest_move_of_a_host_atom_Å": 0.14, "the_cell's_moment_μB": 0, "highest_filled_orbital": {"eV": -0.64, "percent_on_the_guest": 0}, "lowest_empty_orbital": {"eV": 1.33, "percent_on_the_guest": 13}}, "+1": {"no_atom_moved_in_this_functional": true, "nearest_atoms_Å": {"As": [2.7, 2.7, 2.71, 2.71]}, "guest_off_its_site_Å": 0.01, "largest_move_of_a_host_atom_Å": 0.25, "the_cell's_moment_μB": 1, "moment_on_the_guest_μB": 0.08, "highest_filled_orbital": {"eV": 0.77, "percent_on_the_guest": 13}, "lowest_empty_orbital": {"eV": 1.41, "percent_on_the_guest": 12}}}}, "DD-RSH-CAM": {"moments_and_shares": "Hirshfeld's and Voronoi's, in our DFT code", "nearest_atoms_of_the_replaced_atom_Å": {"As": [2.48, 2.48, 2.48, 2.48]}, "by_charge": {"+2": {"nearest_atoms_Å": {"As": [2.61, 2.61, 2.61, 2.62]}, "guest_off_its_site_Å": 0.0, "largest_move_of_a_host_atom_Å": 0.14, "the_cell's_moment_μB": 0, "highest_filled_orbital": {"eV": -0.63, "percent_on_the_guest": 0}, "lowest_empty_orbital": {"eV": 1.41, "percent_on_the_guest": 13}}, "+1": {"no_atom_moved_in_this_functional": true, "nearest_atoms_Å": {"As": [2.7, 2.7, 2.71, 2.71]}, "guest_off_its_site_Å": 0.01, "largest_move_of_a_host_atom_Å": 0.25, "the_cell's_moment_μB": 1, "moment_on_the_guest_μB": 0.09, "highest_filled_orbital": {"eV": 0.77, "percent_on_the_guest": 12}, "lowest_empty_orbital": {"eV": 1.47, "percent_on_the_guest": 12}}, "0": {"no_atom_moved_in_this_functional": true, "nearest_atoms_Å": {"As": [2.74, 2.77, 2.78, 2.78]}, "guest_off_its_site_Å": 0.05, "largest_move_of_a_host_atom_Å": 0.32, "the_cell's_moment_μB": 0, "highest_filled_orbital": {"eV": 0.95, "percent_on_the_guest": 12}, "lowest_empty_orbital": {"eV": 2.23, "percent_on_the_guest": 16}}}}}, "structure": {"host": {"relaxed_in": "r²SCAN+rVV10", "relaxed_by": "our DFT code", "cell": {"a": 5.973}, "sites": [["In", "3c", 0, 0.5, 0.5], ["Al", "1a", 0, 0, 0], ["As", "4e", 0.2392, 0.2392, 0.2392]], "starting_structure": "an ordered model of a disordered alloy, made by putting other elements into a structure from the Materials Project or the Crystallography Open Database and relaxing it with the learned potential PET-OMat"}, "defect_in_r²SCAN+rVV10": {"supercell_vectors_Å": [[-5.973, -5.973, 5.973], [-5.973, 5.973, 5.973], [-5.973, 0.0, -11.945]], "the_16_nearest_atoms_from_the_guest_by_charge_Å": {"+2": [["As", -1.53, -1.51, 1.52], ["As", -1.52, 1.52, -1.52], ["As", 1.52, 1.52, 1.52], ["As", 1.53, -1.51, -1.52], ["In", 0.07, -3.0, 3.02], ["In", -0.08, -3.01, -3.03], ["In", 3.03, -3.01, 0.08], ["In", -3.03, -3.01, -0.08], ["In", -3.03, 0.08, 3.03], ["In", 3.04, 3.03, -0.05], ["In", -3.04, 3.03, 0.05], ["In", 3.04, 0.07, -3.03], ["In", 0.05, 3.04, -3.04], ["In", -3.04, -0.06, -3.04], ["In", 3.04, -0.06, 3.04], ["In", -0.04, 3.04, 3.04]], "+1": [["As", -1.56, -1.58, 1.54], ["As", 1.55, -1.57, -1.56], ["As", -1.57, 1.55, -1.57], ["As", 1.57, 1.56, 1.57], ["In", -3.04, 0.03, 3.01], ["In", 3.04, 0.03, -3.02], ["In", 0.05, -3.04, 3.03], ["In", 0.02, 3.03, -3.05], ["In", -3.04, 3.03, 0.02], ["In", -0.06, -3.03, -3.04], ["In", 3.04, -3.04, 0.03], ["In", -0.03, 3.04, 3.04], ["In", 3.04, 3.04, -0.03], ["In", -3.05, -3.04, -0.05], ["In", 3.05, -0.03, 3.04], ["In", -3.05, -0.04, -3.05]], "0": [["As", -1.57, -1.62, 1.56], ["As", 1.55, -1.68, -1.56], ["As", -1.65, 1.57, -1.59], ["As", 1.57, 1.58, 1.67], ["In", 3.01, -0.04, -2.97], ["In", 3.01, 3.0, 0.03], ["In", -0.02, 3.01, -3.02], ["In", -3.06, -0.03, 3.01], ["In", -3.08, 3.02, 0.03], ["In", -0.04, 3.03, 3.09], ["In", 3.03, -0.03, 3.09], ["In", -3.08, -0.03, -3.04], ["In", 3.03, -3.09, 0.04], ["In", -0.01, -3.07, 3.06], ["In", -0.05, -3.09, -3.05], ["In", -3.07, -3.08, 0.0]]}}}, "notes": {"on all the methods": ["Charges from +2 to −2 were calculated, in a supercell of 48 atoms whose images lie 10.3 Å apart. There, at one mean-value k-point, away from Γ, VASP relaxed 42 defect structures with PBEsol, and then, with r²SCAN+rVV10, the best at each charge that the defect held. A relaxation stops, often at its first step in the second functional, once it is predicted to gain under 4 meV more in the first or 8 meV in the second (16 after its first step), and that gain is counted. One that runs out of steps may have up to 50 meV left. The size correction (after Kumagai and Oba) uses a static permittivity of 13.6. Of the structures in PBEsol, 20 began from random distortions, at charges of +2, +1 and 0. Where PBEsol left other forms near the best there, the lowest few were relaxed in r²SCAN+rVV10 too. Last, five in PBEsol began from the best structure of a nearby charge. That stage found no clearly lower state that is counted.", "Only the nearest neighbours are listed, so longer bonds may be left out.", "Every value leaves out spin–orbit coupling, which in r²SCAN+rVV10 narrows the host's gap by 0.10 eV (14%).", "The host was relaxed with its symmetry kept. On a coarser k-mesh that both codes took, VASP's gap with the supercell's PAW files differs from our DFT code's in HSE06 by −0.013 eV (−1.3%), and in DD-RSH-CAM by −0.074 eV (−6.4%). The conduction-band bottom is set by our DFT code's gap, so depths below it from VASP's cells would change by as much against VASP's own.", "DD-RSH-CAM's share of exact exchange comes from the electronic permittivity in r²SCAN, and wasn't made self-consistent. Fitted to the screening in the random-phase approximation on r²SCAN's bands, its inverse range is 1.17 Å⁻¹.", "The search can still miss a lower structure. In 91 settled defects of a random sample, twelve further random starting structures at each charge that they held lowered the least energy at some Fermi level by over 0.1 eV in 11, in r²SCAN's first supercell. The median of those falls was 0.4 eV (17% of the gap), and the largest 1.9 eV. Counting unstable charges too, 27 of 424 states fell by over 0.1 eV. This record's values include no such further random structures.", "To scale any error here, 0.1 eV is 9.6% of this crystal's gap in HSE06. The tests and other runs of ours that the methods' notes cite mostly used earlier builds of the programs."], "on r²SCAN+rVV10": ["Aligned by the mean electrostatic potential, HSE06's valence-band top lies 0.17 eV below r²SCAN+rVV10's, and its conduction-band bottom 0.13 eV above r²SCAN+rVV10's, whose gap is 0.74 eV with the supercell's settings. Unless it is said below, a deep level stays put while those edges move, so its depth changes by that edge's shift.", "With r²SCAN+rVV10, VASP also relaxed the states that are stable or nearly so in a larger supercell, of 96 atoms whose images lie 14.6 Å apart, and corrected them likewise. That changed their energies by 0.00 eV at +2, −0.05 eV at +1 and −0.08 eV at 0. In that cell they and the perfect crystal were last relaxed with four k-points in place of one, which by itself changed their energies by up to 0.05 eV. The results include those changes, while the structures and the relaxation that follows a capture are the first cell's. Any other charge takes the change of the nearest one that was repeated. Counting from the valence-band top, the first cell alone gave (+2/+1) at 0.63 eV; (+1/0) at 1.01 eV.", "At a charge of +2, it has 4 As at 2.63 Å, where Al had 4 As at 2.47 Å. At a charge of +1, with one unpaired electron and 82% of the atoms' spin on four As and one Sb, it has 4 As at 2.71 Å, where Al had 4 As at 2.47 Å. At a charge of 0, it has 4 As at 2.74 to 2.78 Å, where Al had 4 As at 2.47 Å.", "These energies put the crystal 8 meV per atom above its competing phases of other formulas, which is within the functional's error, so it is taken as level with them, which narrows the chemical potentials' range or fixes them.", "At a charge of +1 the defect can capture a hole from the valence-band top, which frees 0.59 eV. The atoms then move, by 2.2 amu^½ Å in mass-weighted distance, and give 0.17 eV to phonons, so the emission peaks at 0.41 eV. Of that relaxation, 0.03 eV is the correction for the cell's size, mostly for the ions' polarisation beyond it. The motion and its forces are only those within the cell. By the forces that set off that motion, the phonons' mean energy is 22 meV, and so the Huang–Rhys factor is 7.9. That makes the band 0.14 eV wide at half its height in the cold, and 0.23 eV at 300 K. The two states' parabolas cross 0.25 eV up, which is the classical barrier to capture without light. Any error in HSE06's gap passes into these energies. Stiff modes rule the phonons' mean energy, so the Huang–Rhys factor is a lower bound. In our tests of an earlier version of this method in GaN, emission peaks were 0.15 to 0.9 eV too low, or 4 to 26% of its gap.", "These further numbers aren't settled. At a charge of +1 the search for a trapped electron found one that is bound by 0.45 eV, but only 19% of it lies on its leading atom. The distortion that traps the electron costs 0.20 eV, so that its light would peak at 0.39 eV.", "With the Fermi level at the valence-band top, the formation energy is 5.17 eV at a charge of −2. By these runs that charge is never stable, and in a larger cell the defect may not keep it.", "With the Fermi level less than 0.03 eV above the valence-band top its energy is below zero, so it would form until it had pushed the Fermi level back.", "The chemical potentials rest on energies at 0 K in r²SCAN+rVV10, by our DFT code, of the elements, the host and any competing phases, each relaxed within its symmetry and searched for lower magnetic states in small cells. Those phases were picked from lists of known and predicted crystals by earlier calculations and learned potentials' estimates, so one may have been missed. Unmeasured cells that seem to be only the host with a little of the guest weren't counted.", "The formation energy depends only on the difference between the two chemical potentials, and other pairs may give the same."], "on HSE06": ["Our DFT code then relaxed the perfect cell and five of the defect's structures in HSE06, on the same lattice but without dispersion forces. The perfect cell's atoms hardly moved. The valence-band top and the gap of 1.04 eV are HSE06's by our DFT code for the crystal's own cell, whose atoms were relaxed likewise, but on a k-mesh and with its symmetry kept. That hardly changed the gap.", "At each structure's end our DFT code searched for a lower electronic state, with the net spin free. The atoms were held in that search, so it can miss a state that is lower only once they have moved. For the states that count it found none more than 0.03 eV lower.", "With r²SCAN+rVV10, VASP also relaxed the states that are stable or nearly so in a larger supercell, of 96 atoms whose images lie 14.6 Å apart, and corrected them likewise. That changed their energies by 0.00 eV at +2, −0.05 eV at +1 and −0.08 eV at 0. In that cell they and the perfect crystal were last relaxed with four k-points in place of one, which by itself changed their energies by up to 0.05 eV. HSE06 wasn't run in that cell, and its energies at those charges are given the same changes. Any other charge takes the change of the nearest one that was repeated.", "As the Fermi level rises through the gap, the defect's charge goes from +2 to +1, then 0. (+2/+1) lies 0.71 eV above the valence-band top and 0.33 eV below the conduction-band bottom. (+1/0) isn't settled: at a charge of 0, a further electron may well be held like the one before it, but this method can't show by how much. It isn't known whether the defect can turn negative.", "Counting from the valence-band top, the study from r²SCAN+rVV10's energies, in the same gap, has (+2/+1) at 0.59 eV; (+1/0) at 0.98 eV.", "At a charge of +2, it has 4 As at 2.62 Å, where Al had 4 As at 2.47 Å. At a charge of +1, with one unpaired electron and 68% of the atoms' spin on four As and one Sb, it has 4 As at 2.71 Å, where Al had 4 As at 2.47 Å.", "The defect's own relaxation in HSE06 gained 0.01 eV at +2, 0.00 eV at +1, 0.00 eV at 0, 0.01 eV at −1 and 0.03 eV at −2.", "At a charge of +1 the defect can capture a hole from the valence-band top, which frees 0.71 eV. The atoms then move, by 2.2 amu^½ Å in mass-weighted distance, and give 0.22 eV to phonons, so the emission peaks at 0.49 eV. Of that relaxation, 0.04 eV is the correction for the cell's size, mostly for the ions' polarisation beyond it. The motion and its forces are only those within the cell. By the forces that set off that motion, the phonons' mean energy is 22 meV, and so the Huang–Rhys factor is 10. That makes the band 0.16 eV wide at half its height in the cold, and 0.26 eV at 300 K. The two states' parabolas cross 0.28 eV up, which is the classical barrier to capture without light. Any error in HSE06's gap passes into these energies. Stiff modes rule the phonons' mean energy, so the Huang–Rhys factor is a lower bound. This hybrid's light, as it's calculated here, wasn't checked against measurement.", "These further numbers aren't settled. By HSE06's own states, at +2, +1, 0, −1 and −2, (+1/0) lies 0.01 eV inside the conduction band."], "on DD-RSH-CAM": ["Our DFT code then relaxed the perfect cell and five of the defect's structures in DD-RSH-CAM, on the same lattice but without dispersion forces. The perfect cell's atoms hardly moved. The valence-band top and the gap of 1.15 eV are DD-RSH-CAM's by our DFT code for the crystal's own cell, whose atoms were relaxed likewise, but on a k-mesh and with its symmetry kept. That hardly changed the gap. DD-RSH-CAM's share of exact exchange falls from 100% at short range to 9% at long range, which is the inverse of the crystal's electronic permittivity, and is half way between at 0.4 Å.", "At each structure's end our DFT code searched for a lower electronic state, with the net spin free. The atoms were held in that search, so it can miss a state that is lower only once they have moved. For the states that count it found none more than 0.03 eV lower.", "With r²SCAN+rVV10, VASP also relaxed the states that are stable or nearly so in a larger supercell, of 96 atoms whose images lie 14.6 Å apart, and corrected them likewise. That changed their energies by 0.00 eV at +2, −0.05 eV at +1 and −0.08 eV at 0. In that cell they and the perfect crystal were last relaxed with four k-points in place of one, which by itself changed their energies by up to 0.05 eV. DD-RSH-CAM wasn't run in that cell, and its energies at those charges are given the same changes. Any other charge takes the change of the nearest one that was repeated.", "As the Fermi level rises through the gap, the defect's charge goes from +2 to +1, then 0. (+2/+1) lies 0.75 eV above the valence-band top and 0.41 eV below the conduction-band bottom. (+1/0) lies 1.08 eV above the valence-band top and 0.07 eV below the conduction-band bottom. No negative state was found to be stable in the gap.", "Counting from the valence-band top, the study from r²SCAN+rVV10's energies, in HSE06's gap of 1.0 eV, has (+2/+1) at 0.59 eV; (+1/0) at 0.98 eV. That puts (+2/+1) 0.45 eV and (+1/0) 0.06 eV below HSE06's conduction-band bottom.", "At a charge of +2, it has 4 As at 2.61 Å, where Al had 4 As at 2.47 Å. At a charge of +1, with one unpaired electron and 69% of the atoms' spin on four As and one Sb, it has 4 As at 2.71 Å, where Al had 4 As at 2.47 Å. At a charge of 0, it has 4 As at 2.74 to 2.78 Å, where Al had 4 As at 2.47 Å.", "The defect's own relaxation in DD-RSH-CAM gained 0.01 eV at +2, 0.00 eV at +1, 0.00 eV at 0, 0.01 eV at −1 and 0.01 eV at −2.", "At a charge of +1 the defect can capture a hole from the valence-band top, which frees 0.75 eV. The atoms then move, by 2.2 amu^½ Å in mass-weighted distance, and give 0.22 eV to phonons, so the emission peaks at 0.53 eV. Of that relaxation, 0.04 eV is the correction for the cell's size, mostly for the ions' polarisation beyond it. The motion and its forces are only those within the cell. By the forces that set off that motion, the phonons' mean energy is 22 meV, and so the Huang–Rhys factor is 9.9. That makes the band 0.16 eV wide at half its height in the cold, and 0.26 eV at 300 K. The two states' parabolas cross 0.32 eV up, which is the classical barrier to capture without light. Any error in DD-RSH-CAM's gap passes into these energies. Stiff modes rule the phonons' mean energy, so the Huang–Rhys factor is a lower bound. This hybrid's light, as it's calculated here, wasn't checked against measurement."]}, "run_times": ["HSE06 single point, with a search for lower states, in our DFT code, 2 runs (48 atoms): 83 to 138 s each on 8 vCPUs (AMD EPYC, Intel Xeon).", "HSE06 relaxation, with a search for lower states, in our DFT code, 6 runs (48 atoms): 60 to 324 s each on 8 vCPUs (AMD EPYC, Intel Xeon).", "HSE06 band edges of the host in our DFT code (8 atoms): 7 s on 16 vCPUs (AMD EPYC).", "HSE06 relaxation of the host's own cell in our DFT code (8 atoms): 22 s on 8 vCPUs (Intel Xeon).", "HSE06 band edges of the host in our DFT code (8 atoms): 18 s on 8 vCPUs (AMD EPYC).", "DD-RSH-CAM single point, with a search for lower states, in our DFT code, 2 runs (48 atoms): 146 to 179 s each on 8 vCPUs (AMD EPYC, Intel Xeon).", "DD-RSH-CAM relaxation, with a search for lower states, in our DFT code, 6 runs (48 atoms): 82 to 1,044 s each on 8 vCPUs (AMD EPYC, Intel Xeon).", "DD-RSH-CAM band edges of the host in our DFT code (8 atoms): 8 s on 16 vCPUs (AMD EPYC).", "DD-RSH-CAM relaxation of the host's own cell in our DFT code (8 atoms): 57 s on 8 vCPUs (Intel Xeon).", "DD-RSH-CAM band edges of the host in our DFT code (8 atoms): 63 s on 8 vCPUs (Intel Xeon).", "HSE06 single point of a reference in our DFT code, 2 runs (1 to 2 atoms): 11 to 18 s each on 8 vCPUs (AMD EPYC).", "r²SCAN+rVV10 single point, with a search for lower states, in our DFT code, 4 runs (48 atoms): 31 to 259 s each on 8 vCPUs (AMD EPYC, Intel Xeon).", "r²SCAN+rVV10 single point of a reference in our DFT code, 2 runs (1 to 2 atoms): 4 to 18 s each on 8 vCPUs (AMD EPYC, Intel Xeon).", "G₀W₀ of the host in our DFT code (8 atoms): 101 s on 16 vCPUs (Intel Xeon).", "G₀W₀ of a doped supercell in our DFT code, 2 runs (48 atoms): 108 to 278 s each on 16 vCPUs (Intel Xeon)."]}